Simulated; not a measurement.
{"formula": "PrAg2Ge2", "space_group": "I4/mmm", "property": "orbital make-up of the electronic states", "method": {"name": "r²SCAN, with Löwdin's projections of the states", "program": "our DFT code", "known_error": "In our tests on 61 crystals, our DFT code and VASP agreed within 0.05 eV on a centre and 1 point on a share nine times in ten, but another choice of orbitals often changes a share by 10 to 60% of itself, and typically moves a centre by 0.1 eV, or by 0.3 for an early metal's d and 0.7 for a metal's p."}, "notes": ["Our DFT code projects the states on free atoms' orbitals, made orthogonal by Löwdin's method, and our own script averages over energy, so counts and shares are approximate.", "A shell's centre is the mean energy of the middle 80% of its filled states, over all its element's atoms, and its marks are the means around their 10% and 90% points. Its count includes its share of the bonds, so a formally empty shell has one too.", "Energies are from the Fermi level, and states are counted down to −12 eV, or −17 for Pr 5d, Ge 4s and Ge 4p. A shell may have gaps between its marks, so its centre is a mean and needn't be a level. Weight in a distant band can pull a mark far out, and the centre too.", "Densities of states are of both spins, and are converged to about 5%, except beside narrow peaks and in dips. Those at the Fermi level are averaged over about 0.1 eV, so beside a steep edge they take in its tail.", "The rest of the states lies in shells that aren't named, such as most elements' outer s, or in no orbital, as between the atoms. Most metals' empty p shells aren't projected on, so their neighbours' counts and shares take in part of that weight.", "The d shell of Pr is wide enough to take in part of the neighbours' states, so its weight in the filled states and at the Fermi level can be too high.", "The remaining notes are on the crystal's structure and ground state.", "Pr is calculated as trivalent, with its 4f electrons held in the core, so their moment and levels are left out. Its PAW file is pslibrary's, regenerated with an added f projector that was set by agreement with VASP."], "structure": {"cell": {"a": 4.312, "c": 11.03}, "sites": [["Pr", "2a", 0, 0, 0], ["Ag", "4d", 0, 0.5, 0.25], ["Ge", "4e", 0, 0, 0.3893]], "relaxed_in": "r²SCAN", "starting_structure": "a calculated one from the Materials Project"}, "values": {"filled_shells": {"Pr 5d": {"electrons_per_atom": 2.2, "centre_eV": -2.49, "lower_mark_eV": -7.7, "upper_mark_eV": -0.5}, "Ag 4d": {"electrons_per_atom": 9.8, "centre_eV": -5.39, "lower_mark_eV": -6.2, "upper_mark_eV": -4.1}, "Ge 4s": {"electrons_per_atom": 1.4, "centre_eV": -9.09, "lower_mark_eV": -10.8, "upper_mark_eV": -3.3}, "Ge 4p": {"electrons_per_atom": 3.1, "centre_eV": -3.2, "lower_mark_eV": -6.7, "upper_mark_eV": -0.9}}, "states_at_the_fermi_level_per_eV_per_atom": 0.22, "mean_states_per_eV_per_atom_in_ranges_from_the_fermi_level": {"−1.5 to 0 eV": 0.35, "−0.3 to 0 eV": 0.26, "0 to 0.3 eV": 0.2, "0 to 1.5 eV": 0.32}, "shares_at_the_fermi_level_percent": {"Ge 4p": 41, "Pr 5d": 38, "Ag 4d": 9, "Ge 4s": 4, "the rest": 8}, "states_at_the_fermi_level_per_eV_per_atom_of_its_element": {"Pr 5d": 0.41, "Ag 4d": 0.046, "Ge 4s": 0.02, "Ge 4p": 0.22}}, "ground_state": {"method": "r²SCAN", "program": "our DFT code", "energy_above_hull_meV_per_atom": 0, "magnetic_order_without_4f_moments": "none"}, "notes_on_the_results": {"notes": ["Within 1.5 eV of the Fermi level the density of states, per eV and atom and averaged over about 0.1 eV, is highest (0.70) at the lower end of that range. Within 1.5 eV of the Fermi level it is lowest (0.18) at +0.35 eV."]}, "run_times": {"this_property": ["Our DFT code, r²SCAN single point with density of states (5 atoms, 9×9×9 k-mesh, 16×16×16 k-mesh for the density of states): 23 s on 4 vCPUs (AMD EPYC)."]}}